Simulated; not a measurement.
{"formula": "CsSrMn2I8", "space_group": "P-3", "property": "Bader charges", "method": {"name": "r²SCAN+U+rVV10 (U = 1.7 eV on Mn), with Bader's analysis of the density", "program": "our DFT code", "known_error": "In our tests on over 100 crystals, our DFT code's and VASP's mean charges of an element differed by 0.01 e in the median, and by about 0.3 e at most, in perchlorates, where our DFT code's match a calculation with all the electrons."}, "notes": ["Sites are numbered by element in the order of the structure's list, and are given only where an element's atoms differ by 0.05 e or more.", "A Bader charge is not an oxidation state: in a salt it's usually smaller, and in an alloy it also counts how the atoms share the space.", "Our own script averages the atoms' charges, and gives any maximum of the density on a bond between two like atoms of a non-metal or metalloid to those atoms.", "Electrons between the atoms, as in an electride, count as an atom's unless the density has a maximum there.", "The values leave out spin–orbit coupling.", "The remaining notes are on the crystal's structure and ground state.", "r²SCAN+U+rVV10 can choose the wrong magnetic order, or give one to a crystal that really has none."], "caution": "The crystal's structure or ground state is in some doubt; see the notes after the results.", "structure": {"cell": {"a": 7.419, "c": 10.914}, "sites": [["Cs", "1a", 0, 0, 0], ["Sr", "1b", 0, 0, 0.5], ["Mn", "2d", "1/3", "2/3", 0.2409], ["I", "2d", "1/3", "2/3", -0.0032], ["I", "6g", 0.0215, 0.3521, 0.6853]], "relaxed_in": "r²SCAN+U+rVV10 (U = 1.7 eV on Mn)", "starting_structure": "a calculated one from the Alexandria database"}, "values": {"mean_charges_e": {"Cs": 0.86, "Sr": 1.54, "Mn": 1.16, "I": -0.59}, "charges_of_unlike_sites_e": {"I1": -0.52, "I2": -0.62}, "mean_basin_volumes_Å3": {"Cs": 44.4, "Sr": 20.4, "Mn": 16.0, "I": 52.7}}, "ground_state": {"method": "r²SCAN+U+rVV10", "program": "our DFT code", "energy_above_hull_meV_per_atom": 107, "magnetic_order": "ferromagnetic", "kind_of_order_is_decided_in_this_method": false}, "notes_on_the_results": {"notes": ["The remaining notes are on the crystal's structure and ground state.", "The magnetic order is undecided, since the lowest states are too close to rank with confidence.", "The ground state's Fermi level lies about 0.2 eV below a gap of about 3.3 eV, with 1 hole between them for every 12 atoms.", "The crystal comes out as a metal with its U, which suits insulators: a U favours moments, and an order of charges or orbitals that would open a gap can be missed."]}, "run_times": {"this_property": ["Our DFT code, r²SCAN+U+rVV10 single point with Bader charges (12 atoms, 192 k-points, spin-polarised): 87 s on 16 vCPUs (Intel Xeon)."]}}